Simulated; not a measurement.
{"formula": "Cs3ZnBr5", "space_group": "I4/mcm", "property": "dielectric response", "method": {"name": "r²SCAN perturbation theory for the field, and r²SCAN+rVV10 finite displacements for the vibrations, at 0 K", "program": "dft", "known_error": "In our tests against measurements, in r²SCAN, electronic permittivities of main-group and closed-shell compounds were typically 4% too high (65 crystals), and static ones under 20 were 4% off (85, mostly measured at room temperature)."}, "notes": ["The indices and the reflectance, at normal incidence, hold well below the gap and above the vibrations, and the polarisability is by Clausius and Mossotti's relation. A single permittivity is a mean over directions, and the single index and the reflectance follow from the mean electronic permittivity. The principal indices are listed lowest first, and the birefringence is their spread.", "Tensors have x along a and y in the plane of a and b, and a Born tensor is that of the atom at its site's listed position, with a row for each direction of the field. An element's sites are numbered in the structure's order.", "The listed frequencies are harmonic, at Γ and transverse, with each degenerate set given once. Stability away from Γ wasn't calculated.", "The remaining notes are on the crystal's structure and ground state.", "The gap of a halide in r²SCAN+rVV10 is typically 25 to 35% too narrow, by our tests."], "values": {"static_permittivity": 5.74, "electronic_permittivity": 2.87, "ionic_permittivity": 2.87, "refractive_index": 1.69, "principal_refractive_indices": [1.693, 1.693, 1.699], "birefringence": 0.006, "reflectance_below_the_gap": 0.067, "electronic_polarisability_Å3_per_formula_unit": 31.1, "static_permittivity_tensor": [[5.62, 0, 0], [0, 5.62, 0], [0, 0, 5.97]], "electronic_permittivity_tensor": [[2.87, 0, 0], [0, 2.87, 0], [0, 0, 2.89]], "born_charges_e": [{"site": "Cs1", "mean": 1.3, "tensor": [[1.3, 0, 0], [0, 1.3, 0], [0, 0, 1.29]]}, {"site": "Cs2", "mean": 1.29, "tensor": [[1.3, 0, 0], [0, 1.3, 0], [0, 0, 1.26]]}, {"site": "Zn", "mean": 1.86, "tensor": [[1.79, 0, 0], [0, 1.79, 0], [0, 0, 1.98]]}, {"site": "Br1", "mean": -1.28, "tensor": [[-1.31, 0.08, 0], [-0.08, -1.31, 0], [0, 0, -1.22]]}, {"site": "Br2", "mean": -1.11, "tensor": [[-1.09, -0.25, -0.24], [-0.25, -1.09, -0.24], [-0.25, -0.25, -1.15]]}], "infrared_active_frequencies_cm-1": [33, 43, 44, 54, 60, 68, 73, 81, 90, 92, 93, 215, 219], "permittivity_that_each_adds": [0.01, 0.0, 0.34, 0.01, 0.42, 0.8, 0.49, 0.09, 0.16, 0.24, 0.02, 0.18, 0.1], "other_optical_frequencies_cm-1": [22, 41, 42, 42, 45, 45, 45, 54, 54, 62, 63, 68, 69, 73, 74, 77, 84, 87, 91, 98, 181, 182, 217, 220], "highest_polar_longitudinal_frequency_cm-1": 231}, "measured": ["Measured: refractive index 1.686 (at 589 nm, greatest principal value).", "Measured: refractive index 1.682 (at 589 nm, least principal value)."], "structure": {"cell": {"a": 9.485, "c": 15.068}, "sites": [["Cs", "4a", 0, 0, 0.25], ["Cs", "8h", 0.1578, 0.6578, 0], ["Zn", "4b", 0, 0.5, 0.25], ["Br", "4c", 0, 0, 0], ["Br", "16l", 0.145, 0.645, 0.3435]], "relaxed_in": "r²SCAN+rVV10", "starting_structure": "a calculated one from the Materials Project"}, "ground_state": {"method": "r²SCAN+rVV10", "program": "dft", "energy_above_hull_meV_per_atom": 0, "magnetic_order": "none"}, "notes_on_the_results": {"notes": ["Of the 2.87 that the ions add to the mean permittivity, 0.80 comes from the vibration at 68 cm⁻¹ (kinetic energy 56% Cs and 42% Br), 0.49 from that at 73 cm⁻¹ (55% Cs and 44% Br) and 0.42 from that at 60 cm⁻¹ (70% Br and 30% Cs). The lowest vibration that adds 0.1 or more is at 44 cm⁻¹ (94% Cs), and adds 0.34. The polar vibrations' mean frequency, weighted by what each adds and taken over inverse squares, is 67 cm⁻¹.", "The lowest optical vibration's kinetic energy is 52% Br, 35% Cs and 13% Zn, and the highest one's 58% Zn and 42% Br.", "The structure's symmetry forbids piezoelectricity."]}, "run_times": {"this_property": ["r²SCAN+rVV10 finite-difference Γ-point phonons with their ground state (18 atoms, 16 k-points): 51 s on 16 vCPUs (AMD EPYC).", "r²SCAN DFPT permittivity and Born charges with their ground state (18 atoms, 16 k-points, further k-points of its own for the field's response): 29 s on 16 vCPUs (AMD EPYC).", "Together these used 21 vCPU-minutes."]}}